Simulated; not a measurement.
{"material": "amorphous Zn₆₆Si₂₆W₈ oxide", "nominal_atomic_percent": {"O": 58.68, "Si": 10.74, "W": 3.31, "Zn": 27.27}, "how_its_cells_were_made": "The learned potential PET-MAD-S 1.6 cooled 6 melts of about 100 atoms (starting temperature 3100 to 4100 K) at 68 to 90 K/ps, with its pressure corrected to DFT's, to 45% of their starting temperature, and then to 300 K in a few ps. VASP, in r²SCAN+rVV10 without spin, then relaxed each glass's atoms and volume at 0 K. Springs kept the hot anions from pairing. So fast a quench leaves more disorder than a real glass has, and the composition may really crystallise or unmix.", "cell": "Number 4 of 6. One cell's values scatter about the glass's.", "atoms_in_the_cell": {"O": 59, "Si": 11, "W": 3, "Zn": 28}, "structure": {"method": "A learned potential's quench, last relaxed in r²SCAN+rVV10 by our DFT code.", "cubic_cell_side_angstrom": 10.947, "positions_angstrom": {"O": [[10.52, 8.19, 7.43], [6.66, 1.51, 10.6], [4.54, 9.12, 3.6], [8.19, 8.63, 4.07], [2.27, 9.71, 0.67], [7.61, 3.76, 6.31], [8.6, 10.41, 1.73], [10.55, 2.23, 7.54], [7.47, 8.99, 9.91], [0.66, 10.58, 7.09], [8.53, 7.02, 6.1], [7.2, 0.74, 4.67], [3.05, 6.96, 2.96], [10.34, 5.56, 7.14], [10.35, 10.78, 4.5], [5.64, 3.32, 2.14], [5.25, 0.33, 1.85], [4.6, 8.67, 0.19], [7.03, 9.2, 6.45], [3.66, 0.41, 10.11], [4.98, 5.32, 6.96], [0.32, 8.53, 2.15], [8.88, 0.29, 9.11], [8.66, 3.11, 8.88], [9.87, 2.28, 0.03], [0.06, 7.6, 4.6], [3.85, 5.46, 9.42], [8.03, 2.13, 2.2], [8.56, 6.88, 8.72], [7.54, 4.18, 3.78], [6.23, 4.26, 9.05], [7.77, 4.56, 1.1], [0.97, 4.7, 4.28], [5.88, 7.01, 8.55], [1.48, 3.87, 9.22], [3.19, 2.03, 7.45], [4.34, 10.94, 5.4], [9.96, 2.92, 4.98], [3.6, 8.4, 6.08], [0.57, 2.69, 2.76], [5.11, 9.7, 8.6], [2.07, 9.7, 4.48], [4.17, 2.98, 10.27], [3.1, 3.58, 2.79], [1.44, 2.08, 5.12], [6.17, 1.13, 7.85], [0.37, 0.14, 1.5], [4.79, 5.03, 4.15], [10.71, 9.21, 10.58], [6.35, 6.48, 2.32], [2.11, 5.18, 0.73], [0.67, 0.88, 9.49], [2.09, 2.58, 0.62], [6.96, 6.51, 10.69], [8.82, 7.17, 1.45], [6.21, 7.07, 5.11], [2.66, 0.98, 2.7], [2.38, 8.85, 8.99], [4.79, 2.41, 4.45]], "Si": [[7.46, 6.28, 1.25], [0.66, 9.54, 0.95], [7.3, 3.57, 2.34], [9.49, 6.96, 7.41], [7.21, 7.45, 9.43], [2.11, 2.39, 2.22], [7.48, 8.06, 5.41], [4.63, 3.64, 3.44], [0.48, 3.15, 4.35], [5.24, 5.42, 8.54], [3.65, 9.5, 4.94]], "W": [[3.81, 9.53, 9.78], [9.92, 1.7, 9.29], [2.75, 4.21, 10.33]], "Zn": [[6.19, 10.88, 6.31], [4.03, 9.64, 1.83], [7.1, 0.48, 1.26], [1.65, 8.01, 3.5], [3.36, 1.81, 5.6], [4.51, 1.71, 8.72], [4.93, 7.28, 6.62], [1.07, 0.12, 3.49], [1.86, 0.75, 0.05], [9.46, 3.85, 7.02], [1.63, 1.14, 7.78], [8.87, 8.94, 0.4], [6.9, 10.81, 9.24], [9.66, 7.8, 3.1], [0.24, 9.21, 5.76], [8.52, 10.51, 3.8], [2.17, 5.37, 2.69], [7.97, 2.53, 4.8], [0.44, 9.39, 8.71], [7.41, 3.4, 10.39], [6.4, 5.04, 5.37], [4.9, 1.78, 0.61], [10.65, 1.04, 5.97], [6.89, 2.88, 7.78], [9.71, 1.21, 1.62], [0.23, 5.96, 5.48], [4.93, 6.99, 3.43], [5.41, 0.65, 3.74]]}}, "density": {"method": "The volume that VASP's r²SCAN+rVV10 gave after the learned potential's quench.", "known_error": "It was 4% from the measured density (root mean square) in 45 oxide glasses and dense films.", "g_per_cm3": 4.6}, "thermal_conductivity": {"method": "Calculated by the harmonic theory of Allen and Feldman, in r²SCAN+rVV10 without spin, by our plane-wave PAW DFT code. That relaxed the cell's atoms again at its volume, to 0.003 eV/Å, and found its force constants by perturbation theory, at 500 eV and Γ. They were interpolated to 4×4×4 wavevectors, with the long-ranged forces of the Born charges. A mode's diffusivity sums its couplings to the others by the heat flux, and we gave that sum's delta function a Gaussian's standard deviation of 1.1 meV, which is four spacings of the lower half of the modes. The modes have Bose–Einstein statistics, and the structure is frozen at every temperature. Anharmonicity, the long free paths of sound waves, any electrons' heat and a film's interfaces are left out.", "known_error": "It usually reads low, and it failed its check on films. For about 55 bulk oxide glasses at room temperature, it gave a median 0.8 of the measured value, and 0.65 to 1.1 for eight in ten. About a quarter of those were measured as diffusivities, which we multiplied by our own heat capacities. For 19 oxide and nitride films the median was 0.8 too, but that range was 0.5 to 1.6, and it predicted the changes between one laboratory's films no better than assuming none. In–Zn and In–Ga–Zn oxides read 0.45 to 0.75, and no oxide of Hf or Zr could be checked. Other temperatures are nearly unchecked, and the cold values can be much lower still, as Si₃N₄'s was at 100 K.", "at_300_k_w_per_m_k": 0.584, "along_x_y_and_z_at_300_k_w_per_m_k": [0.57, 0.557, 0.624], "by_temperature_w_per_m_k": {"100 K": 0.351, "150 K": 0.447, "200 K": 0.51, "250 K": 0.553, "300 K": 0.584, "400 K": 0.623, "500 K": 0.647, "600 K": 0.661}}, "dielectric_response": {"method": "Perturbation theory in r²SCAN+rVV10 by our DFT code, on a shifted 2×2×2 mesh, with the ions' part from the harmonic modes at Γ. One soft mode can dominate that part in a cell.", "known_error": "These weren't themselves checked against measurements. In 356 oxide cells both constants were a median 2% above those of a method in VASP, whose static constant erred by about 25% against measured oxides. That one was 1.6 to 1.8 times too high for five of nine films with much La or Zr, and only 0.4 to 0.6 of the four highest measured constants, those of Nb₂O₅, SrTa₂O₆, LaLuO₃ and a bismuth borate.", "electronic_dielectric_constant": 3.21, "static_dielectric_constant": 10.5, "mean_born_charges_e": {"O": -1.82, "Si": 3.2, "W": 4.49, "Zn": 2.1}}, "run_times": ["r²SCAN+rVV10 relaxation, perturbation theory with a field and Allen–Feldman sums in our DFT code (101 atoms): 590 s on 16 vCPUs (AMD EPYC)."]}